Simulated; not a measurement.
{"formula": "TaFe9Al2", "space_group": "P4/mmm", "property": "relaxed structure and formation energy", "method": {"name": "r²SCAN", "program": "dft", "known_error": "On magnetic metals in our tests, it missed measured formation enthalpies by 0.08 eV per atom and volumes by 2% on average. Its competing phases and elements may have used any of our builds. Put on one zero, their energies agreed within 0.13 meV per atom in nine of ten, but about one magnetic run in fifty ended in another state."}, "notes": ["A learned potential took the relaxation's first steps, and DFT finished it. No distortion of lower symmetry was looked for, except any that an order of spins or orbitals brings, so the crystal may be unstable against one.", "The values with spin–orbit coupling rest on a further run, with no atom moved and the spins started along c. All the others leave it out.", "The hull is built from a list of measured and predicted phases of these elements, in the same method. Most of those were relaxed by a learned potential and then loosely by DFT, which in a few left the potential's cell as it was.", "In our tests the cohesive energies of 22 transition metals missed by 0.4 eV per atom on average, and a compound carries its elements' errors in proportion.", "The states at the Fermi level are averaged over about 0.1 eV.", "A label such as Fe1 counts that element's sites, in the structure's order.", "The formation energy is relative to bcc Ta, ferromagnetic bcc Fe and fcc Al.", "Our list of phases has no other structure of this formula, so none was compared.", "r²SCAN puts the magnetic metals Cr, Fe and Co too low in energy beside many of their compounds, so one that has been made can seem unstable, most of all where that element is among its competing phases. In our tests, the formation energies of CoSb, Co₂P, Zr₂Co, HfCo₂, FeGe, FeSi and Cr₃Si lay about 0.1 to 0.2 eV per atom above measured ones, but those of Pt's alloys with Cr or Fe (CrPt₃, FePt, FePt₃ and Fe₃Pt) lay about as far below.", "r²SCAN can give a metal moments that are too large, or that the real one lacks, and can choose the wrong order."], "values": {"formation_energy_eV_per_atom": -0.078, "energy_above_hull_meV_per_atom": 88, "cohesive_energy_eV_per_atom": 4.84, "band_gap_eV": 0.0, "states_at_fermi_level_per_eV_per_atom": 0.38, "unenhanced_sommerfeld_coefficient_mJ_per_K2_per_mol_of_atoms": 0.9, "density_g_per_cm3": 8.29, "volume_Å3_per_atom": 12.31, "magnetic_order": "ferrimagnetic", "kind_of_order_is_decided_in_this_method": true, "net_moment_μB_per_formula_unit": 19.52, "formation_energy_with_spin_orbit_eV_per_atom": -0.079, "band_gap_with_spin_orbit_eV": 0.0, "states_at_fermi_level_with_spin_orbit_per_eV_per_atom": 0.39, "dimensions_of_bonding": 3, "is_polar": false, "nearest_neighbours_Å": {"Fe–Al": 2.54, "Fe–Fe": 2.54, "Ta–Fe": 2.54}, "neighbours": {"Ta": "12 Fe (4 at 2.54 and 8 at 2.71 Å) [cuboctahedron]", "Fe1": "4 Ta at 2.54 Å and 8 Fe at 2.71 Å [cuboctahedron]", "Fe2": "8 Fe (4 at 2.54 and 4 at 2.57 Å) and 4 Al at 2.58 Å [cuboctahedron]", "Fe3": "4 Al at 2.54 Å and 8 Fe (4 at 2.57 and 4 at 2.59 Å) [cuboctahedron]", "Fe4": "8 Fe (4 at 2.54, 2 at 2.59 and 2 at 2.71 Å), 2 Al at 2.58 Å and 2 Ta at 2.71 Å [cuboctahedron]", "Al": "12 Fe (4 at 2.54 and 8 at 2.58 Å) [cuboctahedron]"}, "shortest_distances_of_other_pairs_Å": {"Ta–Ta": 3.59, "Al–Al": 3.59, "Ta–Al": 3.88}, "lowest_mixture_of_other_formulas": [{"formula": "Fe5Al", "space_group": "C2/m", "share_of_atoms": 0.5, "formation_energy_eV_per_atom": -0.138, "structure_is_by_analogy": true}, {"formula": "Fe2TaAl", "space_group": "Fm-3m", "share_of_atoms": 0.333, "formation_energy_eV_per_atom": -0.289, "structure_is_from": "the Materials Project"}, {"formula": "Fe", "share_of_atoms": 0.167}], "energy_above_that_mixture_meV_per_atom": 88}, "structure": {"cell": {"a": 3.59, "c": 11.464}, "sites": [["Ta", "1a", 0, 0, 0], ["Fe", "1c", 0.5, 0.5, 0], ["Fe", "2e", 0, 0.5, 0.5], ["Fe", "2h", 0.5, 0.5, 0.3401], ["Fe", "4i", 0, 0.5, 0.1774], ["Al", "2g", 0, 0, 0.3384]], "relaxed_in": "r²SCAN", "before_relaxation": {"source": "a guess, made by putting other elements into another crystal's structure, and relaxing or resizing it with learned potentials", "space_group": "P4/mmm", "cell": {"a": 3.679, "c": 10.95}, "sites": [["Ta", "1a", 0, 0, 0], ["Fe", "1c", 0.5, 0.5, 0], ["Fe", "2e", 0, 0.5, 0.5], ["Fe", "2h", 0.5, 0.5, 0.3413], ["Fe", "4i", 0, 0.5, 0.1791], ["Al", "2g", 0, 0, 0.339]]}}, "run_times": {"relaxation_and_ground_state": ["The learned potential PET-OMat, first guess at the structure, which DFT may not use (12 atoms): 8 s on 4 vCPUs (Intel Xeon).", "r²SCAN single point, 3 runs (12 atoms, spin-polarised): from 44 s (64 k-points) to 77 s (256 k-points, light settings) on 4 vCPUs (Intel Xeon), summing to 3.1 min.", "r²SCAN relaxation, 6 runs (spin-polarised): from 20 s (12 atoms, 256 k-points, 6 steps) to 4.8 min (24 atoms, 128 k-points, 16 steps) on 16 vCPUs, summing to 8.0 min.", "r²SCAN single point, 14 runs (12 atoms, light settings): from 13 s (288 k-points) to 76 s (288 k-points, spin-polarised) on 4 vCPUs (Intel Xeon), summing to 7.3 min.", "r²SCAN single point, 13 runs (spin-polarised): from 7 s (12 atoms, 256 k-points, light settings) to 59 s (24 atoms, 144 k-points, light settings) on 16 vCPUs, summing to 4.9 min.", "r²SCAN single point with band energies (12 atoms, 588 k-points, bands at 149 k-points, spin-polarised): 29 s on 16 vCPUs (Intel Xeon).", "r²SCAN single point with density of states (12 atoms, 128 k-points, 1,024-point k-mesh for the density of states, spin-polarised): 13 s on 16 vCPUs (AMD EPYC).", "r²SCAN+SOC single point with density of states (12 atoms, 128 k-points, 1,024-point k-mesh for the density of states): 60 s on 16 vCPUs (Intel Xeon).", "Together these used 4.6 vCPU-hours."]}}